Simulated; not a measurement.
{"formula": "Co6NiPt", "space_group": "C2/m", "property": "magnetic ground state among collinear orders", "method": {"name": "r²SCAN", "program": "dft", "known_error": "On metals of V to Ni other than oxides and halides in our tests, it told rightly whether a magnet has a net moment or is an antiferromagnet in 82 of 96, made strong magnets' net moments 14% too large on average, and gave moments to 13 of 22 that have no magnetic order. Its competing phases and elements may have used any of our builds. Put on one zero, their energies agreed within 0.13 meV per atom in nine of ten, but about one magnetic run in fifty ended in another state."}, "notes": ["The moments are spins alone, and a site's is that within a sphere whose radius is about 0.4 of its atom's shortest bond.", "A label such as Co1 counts that element's sites, in the structure's order.", "The values with spin–orbit coupling rest on a further run, with no atom moved and the spins started along c. All the others leave it out.", "Moments that are too large can reverse the polarisation's sign, as they do in iron.", "r²SCAN puts the magnetic metals Cr, Fe and Co too low in energy beside many of their compounds, so one that has been made can seem unstable, most of all where that element is among its competing phases.", "In our tests r²SCAN made most magnetic metals' net moments too large, a few by over half. A weak moment can be several times too large, and even a large one may not be real."], "caution": "Some of these results are doubtful; see the notes after them.", "structure": {"cell": {"a": 7.938, "b": 3.597, "c": 7.165, "beta": 116.63}, "sites": [["Co", "4i", 0.2441, 0, 0.3614], ["Co", "4i", 0.2545, 0, 0.8835], ["Co", "4i", 0.501, 0, 0.2407], ["Ni", "2a", 0, 0, 0], ["Pt", "2c", 0, 0, 0.5]], "relaxed_in": "r²SCAN", "starting_structure": "a calculated one from the Alexandria database"}, "values": {"magnetic_order": "ferromagnetic", "kind_of_order_is_decided_in_this_method": true, "net_moment_μB_per_formula_unit": 12.41, "magnetisation_T": 1.58, "site_moments_μB": {"Co1": 2.07, "Co2": 2.05, "Co3": 1.96, "Ni": 0.73, "Pt": 0.35}, "spin_polarisation_at_fermi_level_percent": -65, "with_spin_orbit": {"sizes_of_spin_moments_μB": {"Co": {"from": 1.96, "to": 2.06}, "Ni": 0.73, "Pt": 0.35}, "net_spin_moment_μB_per_formula_unit": 12.41}, "without_it_on_the_same_k_points": {"sizes_of_spin_moments_μB": {"Co": {"from": 1.96, "to": 2.07}, "Ni": 0.74, "Pt": 0.35}, "net_spin_moment_μB_per_formula_unit": 12.44}, "list_of_orders": [{"order": "parallel spins", "energy_meV_per_magnetic_atom": 0}, {"order": "spins opposed in none of the Co2–Co3 pairs at 2.43 Å, none of the Co1–Ni pairs at 2.44 Å, none of the Co2–Co2 pairs at 2.48 Å and all of the Co1–Co1 pairs at 2.65 Å", "energy_meV_per_magnetic_atom": 68}, {"order": "spins opposed in none of the Co2–Co3 pairs at 2.43 Å, none of the Co1–Ni pairs at 2.44 Å, all of the Co2–Co2 pairs at 2.48 Å and none of the Co1–Co1 pairs at 2.65 Å (0.5 μB on Ni)", "energy_meV_per_magnetic_atom": 171}, {"order": "spins opposed in all of the Co2–Co3 pairs at 2.43 Å, half of the Co1–Ni pairs at 2.44 Å, all of the Co2–Co2 pairs at 2.48 Å and all of the Co1–Co1 pairs at 2.65 Å (0.2 μB on Ni)", "energy_meV_per_magnetic_atom": 202}]}, "ground_state": {"method": "r²SCAN", "program": "dft", "energy_above_hull_meV_per_atom": 43}, "notes_on_the_results": {"notes": ["By their coarse meshes of k-points, the list's energies can be several meV off.", "The polarisation is averaged over about 0.1 eV, and is negative since it favours the minority spin.", "This is the lowest state found from 38 collinear starts. The list's distances and energies, per Co or Ni atom, are from rougher runs with fewer k-points, on the structure relaxed from parallel spins. With the two compared states relaxed and with the full k-points, the best other state lies 58 meV per Co or Ni atom higher. The list leaves out further states, from +190 up."]}}